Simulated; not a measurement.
{"formula": "BaRuO3", "space_group": "R-3m", "property": "the optical frequencies, with the atoms that move in each", "method": {"name": "lattice dynamics at Γ, starting from the crystal as relaxed in SCAN", "program": "VASP 6.6.1", "run_in": "SCAN", "as_run": ["VASP calculated the vibrations at Γ from displacements in SCAN, for the relaxed crystal, in its magnetic order and averaged over that order's domains."], "in_general": "The harmonic frequencies at the zone centre of the primitive cell are calculated in the ground state's own method and magnetic order, for a metal or an insulator. They leave out the longitudinal shift, anharmonicity and the rest of the zone, so they can't show that a crystal is stable. Against 15 or more crystals' measurements, r²SCAN's and HSE06's highest frequency was typically 2 or 3% off, more if soft. Our DFT code gives the force constants, or VASP the forces on displaced atoms, from which our own scripts take them. The scripts impose the crystal's symmetry and the acoustic sum rule, and find the modes.", "caveats": ["The ground state's runs didn't search the filling of the open d or f shell, so a state of lower energy, perhaps with a gap, may have been missed."]}, "notes": ["VASP calculated the vibrations at Γ from displacements in SCAN, for the relaxed crystal, in its magnetic order and averaged over that order's domains."], "values": {"lowest_optical_vibration_at_Γ_in_cm⁻¹": 71, "highest_vibration_at_Γ_without_the_longitudinal_shift_in_cm⁻¹": 641}, "structure": {"cell": {"a": 5.764, "c": 21.505}, "sites": [["Ba", "3a", 0, 0, 0], ["Ba", "6c", 0, 0, 0.2176], ["Ru", "3b", 0, 0, 0.5], ["Ru", "6c", 0, 0, 0.3831], ["O", "9e", 0.5, 0, 0], ["O", "18h", 0.1563, 0.8437, 0.5585]], "relaxed_in": "SCAN", "starting_structure": "a calculated one from the Materials Project"}, "notes_on_the_results": {"notes": ["Optical vibrations at Γ in cm⁻¹, each with the element that has the largest share of its kinetic energy: 71 (×2, 47% O), 73 (62% Ba), 86 (99% Ba), 87 (89% Ba), 104 (×2, 98% Ba), 119 (×2, 65% Ba), 124 (×2, 54% Ba), 168 (100% O), 171 (83% Ru), 197 (100% O), 205 (×2, 58% Ru), 231 (×2, 56% Ru), 280 (85% Ru), 297 (×2, 72% O), 308 (100% O), 313 (×2, 90% O), 315 (88% O), 344 (×2, 91% O), 399 (×2, 100% O), 411 (×2, 95% O), 429 (79% O), 510 (87% O), 530 (×2, 87% O), 552 (×2, 78% O), 591 (88% O), 610 (×2, 98% O), 615 (95% O), 641 (98% O).", "Each element's frequency in cm⁻¹, if one of its atoms moved in every primitive cell, all in step, with the other atoms held, as a root mean square over sites and directions: Ba 95, Ru 278 and O 415. The root mean square of all the frequencies at Γ, with the three acoustic ones as zero, is 348 cm⁻¹."]}, "run_times": {"this_calculation": ["VASP, SCAN forces in one displaced cell for Γ phonons, 36 runs (15 atoms, 500 k-points, spin-polarised): 22 to 92 min each on 16 vCPUs, summing to 35 h."]}}